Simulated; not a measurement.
{"material": "amorphous SiO₂/largely crystalline HfO₂ with an oxide layer of 50% Be and 50% Mg, at 10.9×10¹⁴ cations/cm²", "family": "thinner and thicker dipole layers between amorphous silica and largely crystalline hafnia", "design": {"dopant": "Be", "codopant": "Mg", "share": 50, "cations": 12}, "added_cations_1e14_per_cm2": {"Be": 5.44, "Mg": 5.44}, "method": "Learned potentials made this structure. NEP89 quenched the two films, and PET-MAD relaxed them, and then, with every mass set to 25 u, melted the middle of the stack at 5000 K, held it at 3200 K for 4.5 ps, cooled it to 1400 K in 9 ps and then to 100 K, and relaxed it. r²SCAN at 500 eV (PAW, Γ point, dipole correction) then relaxed it for up to 12 steps, towards 0.12 eV/Å. Atoms tagged 0 stayed where the potentials put them, and those tagged 2 moved as one body. The undoped stacks' and crystalline oxides' values were calculated beforehand in the DFT code, with the same PAW files. A threshold shift is the vacuum step of a blank, which is the same stack with a layer of HfO₂, less this stack's. The blank's layer has as many cations as this one. What HSE06 adds to the blank is taken from a blank with eight. No cell was tested for whether bonds still join the silica to the hafnia.", "check_against_measurements": "At this dose the method failed its check. With La, Al and Y, mean shifts from the blank were 0.37 V off, where predicting no shift gives 0.29, though the three came out in the measured order. From the stack with no layer, which wasn't the check's zero, they were 0.20 V off. The measured values were interpolated or scaled from other doses, and the other elements and quantities are unchecked at this one. No measured shift was compared for Be. Measured with Mg alone, in other stacks: −0.2 V (Ritzenthaler et al., ICICDT 2015) and −0.5 V (Sato et al., VLSI Symposium 2008), both at unknown doses.", "limits": "There is no silicon channel, gate metal or fixed charge, and the layer was put at the interface by hand. The potentials have no explicit long-range electrostatics. PET-MAD's energies favour large dipoles more than r²SCAN's do, so it probably exaggerates differences between layers. The slab's free faces can set its gap. The melt's height is fixed by an assumed volume for each oxide, which the added thickness mostly repeats.", "note": "This is one small glass. Its step scatters from glass to glass by 0.6 to 1.2 V, depending on the layer, so only the mean of many is a prediction. A state's shares are as the DFT code divides it among the atoms, and another division would give other shares.", "zero_of_the_shifts": "The blank only adds HfO₂ to HfO₂, which should shift nothing, yet its vacuum step lies 0.41 ± 0.05 V from that of the stack with no layer, for an unknown cause. So the zero of these shifts is unsure by about that much, and those from the blank were mostly more negative than the measured ones. This layer's mean shift is negative from the blank and positive from the stack with no layer, so the calculation doesn't show which way it moves a threshold.", "threshold_shift_of_all_cells_V": {"mean": -0.399, "standard_error": 0.084, "cells": 128, "mean_from_the_stack_with_no_layer": 0.011}, "r2SCAN": {"vacuum_step_hafnia_less_silica_eV": -0.235, "slab_gap_eV": 4.135, "highest_filled_state_shares": {"O": 0.94, "Si": 0.01, "Hf": 0.03, "Mg": 0.01, "Be": 0.02}, "lowest_empty_state_shares": {"O": 0.52, "Si": 0.1, "Hf": 0.37, "Mg": 0.02, "Be": 0.0}, "threshold_shift_V": -1.894, "largest_force_left_eV_per_angstrom": 0.067, "dopants": {"Be": {"effective_coordination_number": 3.6, "oxygen_bond_angstrom": 1.626, "share_of_its_oxygens_on_Si": 0.7, "share_of_its_oxygens_on_Hf": 0.35}, "Mg": {"effective_coordination_number": 4.44, "oxygen_bond_angstrom": 2.049, "share_of_its_oxygens_on_Si": 0.73, "share_of_its_oxygens_on_Hf": 0.38}}, "Si_O_Si_bridges": 38, "oxygens_on_one_Si": 21, "O_O_bonds": 0}, "structure_from_the_learned_potentials": {"cell_angstrom": [10.5, 10.5, 28.0], "elements": "O Si O O O O O O O O O O O Si Si Si O O Si Si O O O O Si Si O Si Si O Si O Si O O O O Si O Si Si O O O Si O O O O O Si O O O O O O O Si O Si O Si O O Si Si Si Si O O O O Hf O O O Hf O O O Hf O O Hf O O Hf Hf O O Hf O O O O Hf O O O O Hf Hf O Hf O Hf Hf O Hf O O O Hf O O Hf O O Hf O O O Hf Hf O Hf O O O O Hf Hf O O Hf O O O O O Hf O O O Mg O Be O Be O O Be Mg O O O Be O Mg O Be Mg O Mg Mg O Be", "tags": "100110001110111100110010000011100110110001111101011010011110000111001100121121222111221122211111122121222221211212221121221121112212211221112221111111111111111111111111", "positions_angstrom": [[8.16, 8.657, 12.717], [8.002, 7.991, 5.887], [7.133, 3.147, 7.258], [7.779, 6.632, 9.305], [1.658, 6.855, 14.03], [8.863, 3.274, 5.35], [6.727, 7.056, 5.501], [1.797, 2.548, 8.337], [10.352, 7.4, 12.093], [4.488, 4.873, 12.579], [2.958, 8.146, 9.539], [3.029, 1.208, 6.423], [10.192, 10.013, 11.873], [5.043, 8.776, 12.317], [1.373, 4.65, 11.003], [5.164, 4.904, 15.734], [7.755, 9.486, 5.226], [6.931, 1.698, 5.002], [3.737, 3.484, 12.403], [1.589, 0.71, 15.754], [6.109, 5.636, 7.634], [7.339, 0.576, 7.362], [0.338, 4.0, 9.89], [2.779, 5.827, 8.239], [5.842, 5.8, 6.046], [6.678, 1.872, 8.129], [9.803, 2.257, 7.806], [6.895, 0.259, 5.803], [3.865, 9.499, 9.625], [9.158, 7.514, 17.357], [0.26, 6.407, 13.3], [10.271, 7.116, 8.018], [10.006, 3.238, 6.488], [1.468, 1.32, 12.524], [4.8, 2.95, 10.86], [5.298, 10.439, 5.805], [6.749, 4.521, 10.119], [6.423, 3.093, 10.809], [10.113, 4.796, 6.934], [2.876, 5.554, 6.639], [8.895, 7.682, 8.677], [6.984, 2.0, 9.69], [7.854, 0.913, 14.014], [5.076, 9.088, 10.676], [9.378, 8.636, 11.658], [4.266, 2.042, 13.084], [8.03, 8.326, 7.472], [2.481, 3.45, 11.203], [1.516, 6.285, 6.054], [3.175, 0.315, 10.2], [0.138, 1.017, 11.68], [4.183, 9.732, 7.971], [7.065, 2.756, 12.248], [0.881, 2.665, 5.838], [4.234, 6.1, 5.916], [9.206, 8.559, 10.012], [2.927, 1.064, 14.935], [5.666, 7.348, 12.776], [3.295, 6.58, 9.578], [3.01, 3.944, 6.446], [10.464, 6.344, 6.595], [6.355, 4.455, 5.231], [4.367, 0.51, 7.009], [2.245, 5.953, 10.666], [0.236, 1.334, 10.081], [6.377, 5.819, 9.228], [2.219, 2.569, 6.757], [7.271, 3.165, 5.646], [0.3, 2.566, 9.086], [4.904, 6.338, 9.774], [9.401, 7.14, 5.588], [5.075, 1.674, 7.911], [5.948, 7.292, 17.24], [9.178, 10.065, 22.571], [3.941, 1.576, 19.259], [2.697, 9.405, 18.154], [5.678, 8.602, 21.177], [9.138, 6.05, 18.79], [2.178, 0.825, 20.991], [2.179, 3.35, 21.179], [7.429, 0.859, 22.946], [7.402, 8.778, 17.214], [7.494, 2.092, 19.363], [4.648, 3.448, 15.307], [7.427, 7.483, 21.467], [3.926, 6.11, 22.938], [0.618, 4.218, 15.521], [7.526, 3.338, 17.694], [2.178, 10.067, 22.572], [3.929, 8.918, 22.998], [9.176, 0.819, 20.988], [5.783, 0.768, 18.667], [1.664, 1.585, 17.152], [5.851, 9.984, 13.075], [0.458, 2.072, 19.319], [7.517, 4.773, 19.147], [0.466, 3.423, 17.569], [3.928, 0.859, 22.942], [2.178, 8.6, 21.18], [7.433, 7.301, 19.332], [5.679, 6.076, 20.986], [1.991, 5.954, 18.841], [3.928, 2.234, 21.471], [9.178, 3.345, 21.182], [5.678, 4.819, 22.567], [7.425, 3.669, 22.997], [3.927, 7.486, 21.469], [9.176, 0.691, 18.821], [7.427, 8.917, 22.994], [3.964, 8.111, 17.048], [2.248, 4.401, 17.648], [0.429, 3.666, 22.997], [6.354, 1.831, 17.115], [5.679, 10.068, 22.571], [9.18, 8.596, 21.179], [0.425, 6.107, 22.947], [0.41, 8.663, 17.524], [3.938, 6.787, 19.097], [9.182, 6.069, 20.986], [2.145, 0.639, 18.918], [2.172, 6.074, 20.988], [3.929, 3.669, 22.997], [9.51, 6.102, 14.312], [0.546, 2.981, 13.786], [0.428, 7.48, 21.472], [1.798, 7.086, 17.153], [5.908, 6.052, 18.798], [3.552, 8.456, 15.248], [0.429, 8.916, 22.998], [7.428, 6.11, 22.938], [5.984, 4.666, 17.177], [2.178, 4.818, 22.57], [7.427, 2.232, 21.472], [0.216, 4.776, 19.044], [9.206, 2.14, 17.308], [0.428, 2.231, 21.471], [5.678, 3.352, 21.176], [0.403, 7.292, 19.322], [7.478, 10.059, 18.9], [0.328, 10.007, 19.026], [5.681, 0.826, 20.99], [9.178, 4.817, 22.571], [0.426, 0.857, 22.942], [9.178, 10.049, 17.03], [7.374, 8.894, 15.204], [3.359, 2.149, 9.833], [9.077, 4.681, 16.981], [2.828, 8.039, 14.0], [0.301, 1.407, 15.013], [7.399, 9.779, 13.791], [3.433, 8.89, 12.755], [9.041, 3.401, 14.36], [5.336, 5.906, 13.254], [2.131, 5.577, 15.716], [3.986, 5.958, 16.097], [6.15, 5.623, 14.598], [2.562, 3.551, 13.737], [8.372, 2.388, 13.237], [0.57, 4.927, 12.428], [8.955, 0.98, 15.63], [5.357, 9.681, 17.515], [3.604, 2.553, 14.608], [3.09, 0.366, 13.011], [1.16, 9.684, 15.948], [6.072, 1.409, 13.357], [7.501, 7.197, 14.116], [9.694, 2.171, 12.326], [9.498, 4.681, 15.292]]}, "structure_after_r2SCAN": {"cell_angstrom": [10.5, 10.5, 28.0], "elements": "O Si O O O O O O O O O O O Si Si Si O O Si Si O O O O Si Si O Si Si O Si O Si O O O O Si O Si Si O O O Si O O O O O Si O O O O O O O Si O Si O Si O O Si Si Si Si O O O O Hf O O O Hf O O O Hf O O Hf O O Hf Hf O O Hf O O O O Hf O O O O Hf Hf O Hf O Hf Hf O Hf O O O Hf O O Hf O O Hf O O O Hf Hf O Hf O O O O Hf Hf O O Hf O O O O O Hf O O O Mg O Be O Be O O Be Mg O O O Be O Mg O Be Mg O Mg Mg O Be", "tags": "100110001110111100110010000011100110110001111101011010011110000111001100121121222111221122211111122121222221211212221121221121112212211221112221111111111111111111111111", "positions_angstrom": [[8.163, 8.639, 12.503], [8.002, 7.991, 5.887], [7.133, 3.147, 7.258], [7.774, 6.671, 9.326], [1.682, 6.739, 13.716], [8.863, 3.274, 5.35], [6.727, 7.056, 5.501], [1.797, 2.548, 8.337], [10.279, 7.237, 11.859], [4.431, 4.897, 12.4], [2.993, 8.135, 9.529], [3.029, 1.208, 6.423], [10.388, 9.851, 11.833], [5.114, 8.707, 12.19], [1.37, 4.607, 10.866], [5.373, 4.527, 15.271], [7.755, 9.486, 5.226], [6.931, 1.698, 5.002], [3.768, 3.473, 12.176], [1.717, 0.416, 15.28], [6.109, 5.636, 7.634], [7.339, 0.576, 7.362], [0.287, 3.935, 9.826], [2.779, 5.827, 8.239], [5.842, 5.8, 6.046], [6.678, 1.872, 8.129], [9.803, 2.257, 7.806], [6.895, 0.259, 5.803], [3.942, 9.45, 9.607], [9.37, 7.214, 16.922], [0.252, 6.296, 13.085], [10.271, 7.116, 8.018], [10.006, 3.238, 6.488], [1.498, 1.337, 12.222], [4.826, 3.074, 10.622], [5.298, 10.439, 5.805], [6.851, 4.53, 10.096], [6.448, 3.1, 10.756], [10.113, 4.796, 6.934], [2.876, 5.554, 6.639], [8.895, 7.682, 8.677], [7.03, 1.988, 9.67], [7.867, 0.806, 13.79], [5.22, 9.036, 10.541], [9.426, 8.585, 11.532], [4.239, 1.95, 12.656], [8.03, 8.326, 7.472], [2.498, 3.439, 11.013], [1.516, 6.285, 6.054], [3.288, 0.272, 10.255], [0.148, 0.879, 11.498], [4.183, 9.732, 7.971], [7.003, 2.73, 12.206], [0.881, 2.665, 5.838], [4.234, 6.1, 5.916], [9.238, 8.654, 9.906], [3.042, 0.81, 14.46], [5.768, 7.279, 12.604], [3.306, 6.565, 9.577], [3.01, 3.944, 6.446], [10.464, 6.344, 6.595], [6.355, 4.455, 5.231], [4.367, 0.51, 7.009], [2.198, 5.952, 10.612], [0.237, 1.152, 9.896], [6.394, 5.815, 9.23], [2.219, 2.569, 6.757], [7.271, 3.165, 5.646], [0.296, 2.496, 9.059], [4.908, 6.298, 9.77], [9.401, 7.14, 5.588], [5.075, 1.674, 7.911], [6.146, 6.933, 16.76], [9.374, 9.738, 22.092], [4.132, 1.254, 18.787], [2.829, 9.065, 17.652], [5.873, 8.275, 20.699], [9.315, 5.733, 18.324], [2.373, 0.498, 20.512], [2.374, 3.023, 20.701], [7.624, 0.532, 22.468], [7.59, 8.447, 16.906], [7.674, 1.771, 18.904], [4.987, 3.014, 14.765], [7.622, 7.156, 20.989], [4.122, 5.783, 22.46], [0.676, 4.053, 15.202], [7.699, 3.017, 17.263], [2.374, 9.74, 22.094], [4.125, 8.59, 22.52], [9.372, 0.492, 20.509], [5.972, 0.451, 18.232], [1.852, 1.244, 16.7], [5.823, 9.947, 12.974], [0.666, 1.741, 18.857], [7.672, 4.448, 18.725], [0.683, 3.089, 17.146], [4.124, 0.532, 22.464], [2.374, 8.273, 20.701], [7.608, 6.993, 18.837], [5.874, 5.749, 20.507], [2.186, 5.606, 18.363], [4.123, 1.908, 20.993], [9.373, 3.018, 20.704], [5.874, 4.492, 22.089], [7.62, 3.342, 22.519], [4.122, 7.159, 20.99], [9.392, 0.381, 18.381], [7.622, 8.59, 22.516], [4.157, 7.761, 16.641], [2.47, 4.008, 17.232], [0.625, 3.339, 22.519], [6.558, 1.474, 16.65], [5.874, 9.741, 22.092], [9.375, 8.269, 20.701], [0.621, 5.78, 22.469], [0.633, 8.35, 17.075], [4.126, 6.454, 18.609], [9.377, 5.742, 20.508], [2.344, 0.305, 18.453], [2.368, 5.747, 20.51], [4.124, 3.342, 22.518], [9.521, 5.984, 14.094], [0.543, 2.844, 13.512], [0.623, 7.153, 20.994], [2.011, 6.732, 16.688], [6.09, 5.707, 18.326], [3.77, 8.1, 14.848], [0.624, 8.589, 22.52], [7.623, 5.783, 22.46], [6.123, 4.283, 16.737], [2.373, 4.491, 22.092], [7.622, 1.905, 20.994], [0.398, 4.454, 18.569], [9.398, 1.856, 16.884], [0.624, 1.904, 20.993], [5.873, 3.024, 20.698], [0.608, 6.962, 18.846], [7.681, 9.758, 18.498], [0.54, 9.684, 18.592], [5.876, 0.498, 20.512], [9.374, 4.49, 22.092], [0.621, 0.53, 22.464], [9.398, 9.728, 16.647], [7.468, 8.764, 14.936], [3.421, 2.106, 9.732], [9.128, 4.453, 16.596], [2.859, 7.892, 13.676], [0.402, 1.18, 14.648], [7.37, 9.713, 13.564], [3.465, 8.76, 12.452], [9.092, 3.264, 14.087], [5.414, 5.833, 13.026], [2.312, 5.243, 15.182], [4.153, 5.518, 15.601], [6.35, 5.346, 14.205], [2.641, 3.467, 13.587], [8.348, 2.238, 13.034], [0.561, 4.798, 12.282], [9.086, 0.618, 15.279], [5.513, 9.309, 17.208], [3.65, 2.307, 14.199], [3.143, 0.277, 12.421], [1.309, 9.377, 15.421], [5.992, 1.466, 13.53], [7.574, 7.065, 13.843], [9.636, 1.991, 12.08], [9.538, 4.53, 15.01]]}, "run_times": ["melt and quench of 2 cells with the learned potential PET-MAD, 64 runs (168 atoms): 2,767 to 6,503 s each on 4 vCPUs (AMD EPYC, Intel Xeon).", "r²SCAN relaxation, 128 runs (168 atoms): 121 to 727 s each on 16 vCPUs (AMD EPYC, Intel Xeon).", "HSE06 single point, 4 runs (168 atoms): 395 to 955 s each on 16 vCPUs (AMD EPYC, Intel Xeon)."]}